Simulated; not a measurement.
{"material": "amorphous C₄₂B₃₀N₂₂H₆ at 3.094 g/cm³", "family": "covalent amorphous films", "design": {"base": "C", "second": "H", "second_percent": 6, "third": "B", "third_percent": 30, "fourth": "N", "fourth_percent": 22, "packing": 93}, "nominal_atomic_percent": {"B": 30.0, "C": 42.0, "H": 6.0, "N": 22.0}, "method": "One cell of this glass, which learned potentials quenched from the melt and DFT then relaxed. One cell's values scatter about the glass's. Springs hindered gas molecules from forming while it was hot, and where there is Si they also hinder any O from bonding to C or H. The density is an input. So fast a quench leaves far more dangling bonds than a real film has, and the composition may really crystallise or unmix. VASP then calculated the cells in r²SCAN+rVV10 at one k-point, without spin. A cell counts as relaxed if no force is over 0.15 eV/Å. A learned potential proposes how the ions follow a strain or a field, and directions in which it slides are pinned. That can leave one cell's modulus a fifth too high. The moduli are Voigt's averages, an upper bound. Neighbours are counted within 0.4 Å of the sum of their covalent radii but not across four-membered rings, and their means are over the atoms other than hydrogen. The mean bond length averages each kind of bond's median, and leaves out bonds to hydrogen. The formation energy is from the elements' crystals and molecules, whose runs had their own cutoff and k-meshes, with no correction. The electrons' responses are plain r²SCAN's. The spectrum is of independent electrons on a finer mesh, with the empty bands raised by HSE06's shift. The index is at 633 nm, from ε∞ in a finite field, with that spectrum's dispersion. A defect's absorption can pull a cell's index below √ε∞.", "check_against_measurements": {"summary": "Against measurements on deposited films, at their measured densities, this method's mean error, and its root-mean-square error in a change, were: Young's modulus 15% high and 31% (9 cases, and 4 with no value); index 31% high and 76% (10 cases, and 7 with no value); dielectric constant κ 4% low and 23% (13 cases, and 1 with no value). Over amorphous materials of all sorts, they were 1% high and 2% for 50 bond lengths, and 1% high and 13% for 53 coordination numbers. The index did no better than predicting no change. No formation energy or thermal conductivity was compared.", "properties": {"Young's modulus": {"bar": "missed, with an error in a change of 31%, against a bar of 22% and 143% for predicting no change", "least_change_taken_as_resolved": "37%"}, "dielectric constant κ": {"bar": "missed, with an error in a change of 23%, against a bar of 15% and 40% for predicting no change", "least_change_taken_as_resolved": "27%"}, "mean bond length": {"bar": "missed, with an error in a change of 2.7% among films, against a bar of 2% and 22% for predicting no change", "least_change_taken_as_resolved": "4%"}, "mean coordination number": {"bar": "missed, with an error in a change of 13% (15% among films), against a bar of 10% and 69% for predicting no change", "least_change_taken_as_resolved": "17%"}}, "failed": {"refractive index": "an error in a change of 76%, against a bar of 3.5% and 18% for predicting no change"}}, "atoms_in_the_cell": {"B": 31, "C": 44, "H": 6, "N": 23}, "density_g_per_cm3": 3.094, "youngs_modulus_gpa": 591.971, "mean_coordination": 3.806, "mean_bond_length_angstrom": 1.538, "formation_energy_ev_per_atom": -0.014, "pressure_gpa": 24.04, "bulk_modulus_gpa": 362.614, "shear_modulus_gpa": 241.047, "electronic_dielectric_constant": 7.605, "hse06_gap_between_levels_at_gamma_ev": 1.707, "failures": [], "structure_from_the_learned_potential": {"cubic_cell_side_angstrom": 8.616, "positions_angstrom": {"B": [[0.585, 4.67, 8.379], [7.697, 3.917, 4.529], [8.319, 1.704, 4.02], [0.112, 2.24, 0.632], [5.903, 3.038, 6.155], [6.628, 5.91, 0.118], [7.717, 5.752, 3.843], [4.166, 1.644, 8.256], [6.451, 1.962, 8.286], [3.011, 2.352, 6.583], [5.963, 0.614, 3.638], [4.89, 3.99, 8.375], [0.512, 5.21, 6.064], [5.326, 7.954, 7.714], [8.613, 4.638, 2.076], [5.47, 6.475, 2.893], [6.151, 4.19, 2.008], [5.171, 5.678, 6.592], [3.404, 7.001, 8.461], [6.572, 1.437, 1.962], [3.869, 4.564, 2.464], [8.495, 2.896, 6.756], [4.611, 8.084, 1.788], [2.852, 5.079, 6.927], [7.707, 0.351, 8.269], [1.367, 3.257, 1.483], [2.017, 0.659, 4.475], [2.453, 7.084, 2.417], [1.321, 1.621, 2.044], [5.321, 4.573, 4.373], [1.378, 2.749, 4.51]], "C": [[7.173, 8.563, 5.559], [0.963, 8.037, 4.987], [8.518, 0.054, 5.832], [8.146, 7.692, 0.215], [0.932, 6.986, 2.658], [3.857, 3.864, 4.741], [1.101, 6.043, 0.437], [6.72, 7.309, 2.299], [3.613, 3.817, 6.227], [3.046, 6.31, 3.728], [0.719, 1.904, 7.729], [7.519, 6.776, 1.133], [5.194, 1.488, 5.798], [0.205, 6.144, 1.66], [5.302, 6.975, 4.417], [2.782, 8.315, 7.934], [3.881, 8.465, 6.895], [4.647, 1.313, 4.336], [7.471, 7.281, 3.585], [3.223, 5.106, 1.171], [3.446, 0.175, 3.949], [2.6, 0.937, 1.548], [2.542, 6.297, 0.982], [3.27, 8.534, 2.427], [0.304, 7.484, 3.739], [5.449, 2.66, 1.769], [2.581, 3.098, 0.421], [0.677, 7.223, 8.347], [3.378, 7.381, 6.007], [1.845, 4.064, 3.751], [1.841, 7.256, 6.067], [2.206, 2.116, 7.994], [3.285, 4.314, 8.613], [6.5, 7.955, 4.454], [3.002, 4.864, 3.98], [6.267, 0.668, 6.273], [3.818, 7.368, 4.56], [4.025, 2.944, 2.492], [0.373, 0.519, 7.182], [4.147, 1.293, 6.756], [4.086, 2.65, 3.925], [2.93, 2.377, 1.69], [2.886, 0.88, 0.105], [1.423, 8.024, 7.396]], "H": [[6.31, 2.718, 4.154], [4.499, 6.893, 2.31], [6.99, 6.739, 6.802], [7.002, 3.75, 7.696], [5.147, 6.593, 0.657], [1.327, 1.595, 6.073]], "N": [[7.483, 4.459, 2.976], [4.719, 7.481, 0.411], [7.128, 1.541, 3.34], [5.233, 4.978, 2.899], [1.302, 4.22, 2.581], [5.923, 0.017, 2.188], [5.17, 2.542, 0.28], [8.548, 2.78, 5.076], [5.989, 4.761, 0.545], [6.19, 6.542, 7.399], [4.98, 4.078, 6.848], [0.066, 3.778, 0.775], [1.072, 1.538, 3.492], [6.309, 3.533, 4.81], [6.324, 0.544, 7.65], [2.094, 1.849, 5.474], [7.435, 1.54, 0.715], [7.0, 2.859, 7.194], [1.69, 5.865, 6.257], [5.465, 5.784, 5.165], [8.214, 5.216, 5.006], [3.789, 6.253, 6.991], [0.343, 4.253, 7.076]]}}, "structure_relaxed_by_dft": {"cubic_cell_side_angstrom": 8.616, "positions_angstrom": {"B": [[0.643, 4.684, 8.368], [7.697, 3.899, 4.526], [8.338, 1.724, 4.019], [0.121, 2.246, 0.59], [5.915, 3.06, 6.181], [6.626, 5.896, 0.118], [7.663, 5.736, 3.83], [4.239, 1.569, 8.288], [6.467, 1.955, 8.292], [3.019, 2.333, 6.566], [5.977, 0.614, 3.625], [4.909, 3.966, 8.376], [0.477, 5.238, 6.051], [5.329, 7.925, 7.717], [0.003, 4.667, 2.088], [5.448, 6.494, 2.871], [6.155, 4.176, 2.003], [5.164, 5.672, 6.585], [3.426, 6.983, 8.446], [6.585, 1.436, 1.964], [3.872, 4.556, 2.461], [8.503, 2.92, 6.76], [4.62, 8.126, 1.768], [2.823, 5.081, 6.913], [7.723, 0.343, 8.247], [1.296, 3.222, 1.652], [1.998, 0.676, 4.472], [2.466, 7.098, 2.411], [1.271, 1.553, 2.042], [5.342, 4.576, 4.363], [1.368, 2.765, 4.576]], "C": [[7.17, 8.524, 5.568], [0.957, 8.073, 4.981], [8.51, 0.061, 5.84], [8.144, 7.679, 0.198], [0.937, 7.021, 2.658], [3.84, 3.856, 4.746], [1.119, 6.047, 0.423], [6.713, 7.3, 2.276], [3.585, 3.822, 6.218], [3.051, 6.344, 3.718], [0.726, 1.934, 7.737], [7.518, 6.759, 1.113], [5.199, 1.453, 5.785], [0.21, 6.138, 1.653], [5.273, 6.97, 4.402], [2.773, 8.302, 7.949], [3.898, 8.453, 6.907], [4.664, 1.325, 4.33], [7.458, 7.249, 3.579], [3.23, 5.102, 1.161], [3.436, 0.196, 3.943], [2.56, 0.938, 1.546], [2.533, 6.284, 1.016], [3.28, 8.567, 2.416], [0.309, 7.502, 3.734], [5.443, 2.652, 1.78], [2.699, 3.07, 0.341], [0.675, 7.218, 8.332], [3.365, 7.393, 6.002], [1.849, 4.083, 3.824], [1.827, 7.291, 6.065], [2.232, 2.11, 7.982], [3.21, 4.339, 8.572], [6.488, 7.947, 4.447], [3.028, 4.864, 3.954], [6.259, 0.664, 6.267], [3.807, 7.394, 4.569], [4.017, 2.947, 2.475], [0.347, 0.539, 7.196], [4.157, 1.315, 6.778], [4.077, 2.65, 3.926], [2.887, 2.458, 1.644], [2.904, 0.875, 0.117], [1.419, 8.028, 7.384]], "H": [[6.294, 2.705, 4.171], [4.452, 6.9, 2.319], [7.004, 6.718, 6.817], [7.005, 3.752, 7.73], [5.198, 6.616, 0.694], [1.321, 1.557, 6.101]], "N": [[7.472, 4.434, 2.964], [4.729, 7.473, 0.41], [7.166, 1.511, 3.346], [5.237, 4.989, 2.883], [1.286, 4.201, 2.657], [5.936, 0.025, 2.166], [5.182, 2.525, 0.289], [8.545, 2.777, 5.093], [5.991, 4.74, 0.54], [6.187, 6.523, 7.398], [4.964, 4.066, 6.858], [0.175, 3.767, 0.783], [1.095, 1.55, 3.493], [6.297, 3.526, 4.817], [6.323, 0.523, 7.647], [2.08, 1.842, 5.5], [7.457, 1.537, 0.712], [7.005, 2.869, 7.21], [1.676, 5.88, 6.216], [5.45, 5.77, 5.155], [8.205, 5.21, 4.977], [3.772, 6.25, 6.979], [0.312, 4.291, 7.077]]}}, "run_times": ["melt and quenches on learned NEPs in LAMMPS, and an anneal on PET-MAD-S 1.6, 6 runs (103 to 107 atoms): 5,211 to 6,112 s each on 4 vCPUs (AMD EPYC).", "r²SCAN+rVV10 relaxation in VASP, 5 runs (103 to 107 atoms): 278 to 801 s each on 16 vCPUs (AMD EPYC, Intel Xeon).", "r²SCAN response to a field in VASP, 3 runs (103 to 107 atoms): 838 to 1,158 s each on 16 vCPUs (AMD EPYC).", "r²SCAN+rVV10 force constants in VASP, 2 runs (104 to 107 atoms): 399 to 921 s each on 16 vCPUs (AMD EPYC, Intel Xeon).", "r²SCAN+rVV10 elastic constants in VASP, 4 runs (104 to 107 atoms): 512 to 762 s each on 16 vCPUs (AMD EPYC, Intel Xeon).", "HSE06 levels in VASP, 3 runs (103 to 107 atoms): 47 to 80 s each on 16 vCPUs (AMD EPYC, Intel Xeon).", "r²SCAN optical spectrum in VASP, 3 runs (103 to 107 atoms): 146 to 262 s each on 16 vCPUs (AMD EPYC).", "r²SCAN+rVV10 force constants in VASP, with no result: 448 s on 16 vCPUs (AMD EPYC).", "r²SCAN+rVV10 elastic constants in VASP, with no result: 646 s on 16 vCPUs (AMD EPYC)."]}